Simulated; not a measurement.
{"series": "Al(C2H5)3*, on the clean faces of conductors", "what_changes": "the face", "about": "These values are gathered from the members' own records, and the series may have further members that aren't given here. A pair of members is compared in the methods that have both. The methods disagree on it if two put it in opposite orders, each by more than any stated margin, and it's otherwise too close to tell if one is within that margin. Signs are counted likewise. A percentage is null where the mean size is within the margin. Agreement between methods doesn't show that they're right.", "quantities": [{"quantity": "the energy of Al(C2H5)3(g) → Al(C2H5)3*, in eV", "methods_and_checks": ["Plane-wave PAW DFT. rev-vdW-DF2 made the structures and vibrations, from starts that learned potentials proposed, and r²SCAN+rVV10, optB88-vdW and RPBE are single points on those structures. optB88-vdW is close kin to rev-vdW-DF2, so their agreement shows little, and RPBE has no dispersion, so it binds large fragments too weakly. A star marks what is adsorbed. Each fragment is alone in its cell on a clean face, where a film that grows is crowded and rough. Energies are electronic, with no zero-point energy unless they say so. Against 9 binding energies of H, O and small molecules on Ru, Rh and Ir, derived from measurements, the mean absolute error was 0.33 eV (29% of the mean size) in rev-vdW-DF2, 0.49 (43%) in r²SCAN+rVV10, 0.33 (29%) in optB88-vdW and 0.29 (25%) in RPBE. In rev-vdW-DF2, all of them were too strong. RPBE's error is mostly that of NH₃ and two alkanes, which it binds too weakly or not at all. In rev-vdW-DF2, 7 differences between them of over 0.2 eV (0.61 on average) were 25% off, and 100% had the right sign. So rev-vdW-DF2 missed our pass mark (0.2 eV and 25%, with differences under 50% off and 85% right in sign). Trends between faces are barely tested. No measured case had a halogen, a precursor or a large ligand, or was on Mo or a compound. In all 26 whole reactions that were checked against tabulated enthalpies (of metal halides, carbonyls and RuO₄), all four methods put the way from the gaseous precursor to the film too far uphill, by a mean 1.6 to 1.9 eV a molecule (47% to 57% of the mean size). Their spread doesn't show this error, and how it's shared among the steps is unknown."], "members": [{"member": "Al₃Sc(111)", "rev-vdW-DF2": -1.43, "r²SCAN+rVV10": -1.47, "optB88-vdW": -1.49, "RPBE": -0.05}, {"member": "Al₃Ta(110)", "note": "In DFT 1 of its 5 starts didn't stay whole, and the lowest of those became Al(C2H5)2* + C2H5*, so this minimum may be a high and short-lived one, whose energy is no guide to how strongly the face binds it.", "rev-vdW-DF2": -1.42, "r²SCAN+rVV10": -1.61, "optB88-vdW": -1.39, "RPBE": -0.05}, {"member": "CoAl(110)", "note": "In DFT 4 of its 5 starts didn't stay whole, and the lowest of those became Al(C2H5)2* + C2H5*, so this minimum may be a high and short-lived one, whose energy is no guide to how strongly the face binds it.", "rev-vdW-DF2": -1.7, "r²SCAN+rVV10": -1.89, "optB88-vdW": -1.68, "RPBE": -0.24}, {"member": "D0₂₃-ZrAl₃(110)", "note": "In DFT 4 of its 5 starts didn't stay whole, and the lowest of those became Al(C2H5)* + 2 C2H5*, so this minimum may be a high and short-lived one, whose energy is no guide to how strongly the face binds it.", "rev-vdW-DF2": -1.38, "r²SCAN+rVV10": -1.54, "optB88-vdW": -1.34, "RPBE": -0.04}, {"member": "IrAl(110)", "note": "It is 0.10 eV higher in rev-vdW-DF2 in the lowest pose found with no bond past the usual limit. In DFT 1 of its 5 starts didn't stay whole, and the lowest of those became Al(C2H5)2* + C2H5*, so this minimum may be a high and short-lived one, whose energy is no guide to how strongly the face binds it.", "rev-vdW-DF2": -2.06, "r²SCAN+rVV10": -2.34, "optB88-vdW": -2.05, "RPBE": -0.58}, {"member": "NiAl(100)", "note": "In DFT 3 of its 5 starts didn't stay whole, and the lowest of those became Al(C2H5)* + 2 C2H5*, so this minimum may be a high and short-lived one, whose energy is no guide to how strongly the face binds it.", "rev-vdW-DF2": -1.5, "r²SCAN+rVV10": -1.7, "optB88-vdW": -1.53, "RPBE": -0.19}, {"member": "NiAl(110)", "rev-vdW-DF2": -1.2, "r²SCAN+rVV10": -1.37, "optB88-vdW": -1.25, "RPBE": 0.16}, {"member": "RhAl(110)", "rev-vdW-DF2": -1.74, "r²SCAN+rVV10": -1.99, "optB88-vdW": -1.72, "RPBE": -0.16}, {"member": "RuAl(100)", "rev-vdW-DF2": -1.69, "r²SCAN+rVV10": -1.89, "optB88-vdW": -1.69, "RPBE": -0.3}, {"member": "RuAl(110)", "rev-vdW-DF2": -2.38, "r²SCAN+rVV10": -2.76, "optB88-vdW": -2.31, "RPBE": -0.56}, {"member": "γ-TiAl(110)", "note": "In DFT 2 of its 5 starts didn't stay whole, and the lowest of those became Al(C2H5)* + 2 C2H5*, so this minimum may be a high and short-lived one, whose energy is no guide to how strongly the face binds it.", "rev-vdW-DF2": -1.15, "r²SCAN+rVV10": -1.34, "optB88-vdW": -1.14, "RPBE": 0.12}, {"member": "η₂-CuAl(001)", "note": "In DFT 1 of its 5 starts didn't stay whole, and the lowest of those became Al(C2H5)2* + C2H5*, so this minimum may be a high and short-lived one, whose energy is no guide to how strongly the face binds it.", "rev-vdW-DF2": -1.5, "r²SCAN+rVV10": -1.74, "optB88-vdW": -1.55, "RPBE": -0.22}, {"member": "θ-CuAl₂(001)", "rev-vdW-DF2": -1.23, "r²SCAN+rVV10": -1.34, "optB88-vdW": -1.29, "RPBE": -0.02}, {"member": "θ-CuAl₂(101)", "note": "In DFT 4 of its 6 starts didn't stay whole, and the lowest of those became Al(C2H5)2* + C2H5*, so this minimum may be a high and short-lived one, whose energy is no guide to how strongly the face binds it.", "rev-vdW-DF2": -1.17, "r²SCAN+rVV10": -1.39, "optB88-vdW": -1.23, "RPBE": 0.08}], "agreement": {"margin": 0.05, "all methods but RPBE": {"on_each_member's_sign": {"agree": 14, "disagree": 0}, "on_each_pair's_order": {"agree": 76, "disagree": 2, "too_close_to_tell": 13}}, "all methods": {"on_each_member's_sign": {"agree": 7, "disagree": 3, "too_close_to_tell": 4}, "on_each_pair's_order": {"agree": 69, "disagree": 5, "too_close_to_tell": 17}}, "r²SCAN+rVV10 against rev-vdW-DF2": {"on_each_member's_sign": {"agree": 14, "disagree": 0}, "on_each_pair's_order": {"agree": 78, "disagree": 0, "too_close_to_tell": 13}, "mean_difference": -0.201, "mean_absolute_difference_as_percent_of_the_mean_size": 13.1, "mean_absolute_difference_in_changes_between_members_as_percent_of_their_mean_size": 21.7}, "optB88-vdW against rev-vdW-DF2": {"on_each_member's_sign": {"agree": 14, "disagree": 0}, "on_each_pair's_order": {"agree": 78, "disagree": 0, "too_close_to_tell": 13}, "mean_difference": -0.00786, "mean_absolute_difference_as_percent_of_the_mean_size": 2.4, "mean_absolute_difference_in_changes_between_members_as_percent_of_their_mean_size": 12.8}, "RPBE against rev-vdW-DF2": {"on_each_member's_sign": {"agree": 7, "disagree": 3, "too_close_to_tell": 4}, "on_each_pair's_order": {"agree": 72, "disagree": 1, "too_close_to_tell": 18}, "mean_difference": 1.39, "mean_absolute_difference_as_percent_of_the_mean_size": 90.5, "mean_absolute_difference_in_changes_between_members_as_percent_of_their_mean_size": 42.6}}}]}